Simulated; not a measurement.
{"material": "amorphous La₂Sn₂O₇ on 4H-SiC", "family": "amorphous insulators on GaN and silicon carbide", "design": {"channel": "4H-SiC", "host": "La", "guest": "Sn", "share": 0.5, "nitrogen": 0}, "what": "one periodic stack of amorphous La₂Sn₂O₇ and 4H-SiC(0001), with two interfaces", "formula": "La16Sn16C120H24O68Si120", "method": "Quenched from the melt with the learned potential PET-MAD, and partly relaxed in r²SCAN with the channel's inner planes held. The barriers use this stack's line-up, HSE06 edges for the channel, and dielectric-dependent PBE0 edges for the vibrating glass. The channel is two mirrored halves, whose backs are capped with hydrogen and face each other across a gap.", "check_against_measurements": {"summary": "Barriers for holes were compared with 18 photoemission values from three groups, mostly of simple oxides on GaN. A change of insulator within one group's values was 0.63 eV off, against 1.03 eV for predicting no change, but among the metal oxides alone it was hardly better than predicting no change. Barriers for electrons failed the same check (1.6 eV off, no better than no change), and oxynitrides, the interface's own dipole and the other properties are unchecked.", "properties": {"barrier for holes": {"bar": "missed, with an error in a change of 0.63 eV, where 0.5 was allowed and predicting no change gives 1.03", "least_change_taken_as_resolved": "0.65 eV"}}, "failed": {"barrier for electrons": "an error in a change of 1.63 eV, against a bar of 0.50 and 1.60 for predicting no change"}}, "known_limit": "Against 12 measured cases on GaN and SiC, ten of this method's conduction edges were within about 0.8 eV, as often high as low. MgO's was about 3 eV too low, and that of an oxide of Al and Ti 1.5 eV too high. So a change in the barrier for electrons between insulators was no better than predicting none.", "caveats": ["By our own rule, a cell is partly crystallised if its cations' strongest Bragg peak is over half a perfect crystal's. Glassy ones have 0.15 to 0.4 of it, and some lie between.", "The hybrid's gaps of these glasses can miss those of real films by about 2 eV either way. Silica's is 9.9 eV against a measured 8.9 (Afanas'ev and Stesmans, 2000), and MgO's barriers on GaN are 2.3 eV for holes and 0.1 for electrons, against a measured 1.2 and 2.8 (Supardan and colleagues, 2019)."], "quench_ps": 13.8, "partly_crystallised": false, "strongest_bragg_peak_of_the_cations": 0.285, "barriers_ev": {"electrons": -0.956, "holes": 2.28}, "r2scan_gap_at_one_k_point_ev": 1.972, "largest_force_left_ev_angstrom": 0.091, "structure_from_learned_potential": {"lattice_angstrom": [[9.228, 5.328, 0.0], [-9.228, 5.328, 0.0], [0.0, 0.0, 44.733]], "sites_fractional": [["Si", 0.9996, 0.4987, 0.6164], ["Si", 0.1645, 0.8324, 0.6124], ["Si", 0.999, 0.0004, 0.611], ["Si", 0.1707, 0.3356, 0.6123], ["Si", 0.333, 0.6667, 0.6132], ["Si", 0.3326, 0.1661, 0.6122], ["Si", 0.5002, 0.4986, 0.6131], ["Si", 0.6634, 0.833, 0.6119], ["Si", 0.4998, 0.9993, 0.6137], ["Si", 0.6644, 0.3294, 0.6126], ["Si", 0.8314, 0.6668, 0.6132], ["Si", 0.8276, 0.1636, 0.6115], ["C", 0.1642, 0.665, 0.5996], ["C", 0.3328, 0.9994, 0.5992], ["C", 0.1665, 0.1668, 0.5983], ["C", 0.3351, 0.5011, 0.5986], ["C", 0.4984, 0.8335, 0.5985], ["C", 0.4983, 0.3321, 0.5985], ["C", 0.6652, 0.6661, 0.5989], ["C", 0.832, 0.9989, 0.598], ["C", 0.6635, 0.1639, 0.5977], ["C", 0.8337, 0.5, 0.6], ["C", 0.9984, 0.8328, 0.5984], ["C", 0.9998, 0.3325, 0.6001], ["Si", 0.1656, 0.6659, 0.557], ["Si", 0.3336, 0.9999, 0.5566], ["Si", 0.1667, 0.1669, 0.5561], ["Si", 0.3338, 0.5004, 0.5565], ["Si", 0.4995, 0.8334, 0.5565], ["Si", 0.4996, 0.3331, 0.5564], ["Si", 0.6661, 0.6662, 0.5565], ["Si", 0.833, 0.9998, 0.556], ["Si", 0.6657, 0.1659, 0.5561], ["Si", 0.834, 0.5003, 0.5573], ["Si", 0.9995, 0.8327, 0.5562], ["Si", 1.0, 0.3338, 0.557], ["C", 0.1667, 0.5, 0.5424], ["C", 0.3333, 0.8333, 0.5424], ["C", 0.1667, 1.0, 0.5424], ["C", 0.3333, 0.3333, 0.5424], ["C", 0.5, 0.6667, 0.5424], ["C", 0.5, 0.1667, 0.5424], ["C", 0.6667, 0.5, 0.5424], ["C", 0.8333, 0.8333, 0.5424], ["C", 0.6667, 1.0, 0.5424], ["C", 0.8333, 0.3333, 0.5424], ["C", 0.0, 0.6667, 0.5424], ["C", 0.0, 0.1667, 0.5424], ["Si", 0.1667, 0.5, 0.5], ["Si", 0.3333, 0.8333, 0.5], ["Si", 0.1667, 1.0, 0.5], ["Si", 0.3333, 0.3333, 0.5], ["Si", 0.5, 0.6667, 0.5], ["Si", 0.5, 0.1667, 0.5], ["Si", 0.6667, 0.5, 0.5], ["Si", 0.8333, 0.8333, 0.5], ["Si", 0.6667, 1.0, 0.5], ["Si", 0.8333, 0.3333, 0.5], ["Si", 0.0, 0.6667, 0.5], ["Si", 0.0, 0.1667, 0.5], ["C", 0.1667, 0.6667, 0.4859], ["C", 0.3333, 0.0, 0.4859], ["C", 0.1667, 0.1667, 0.4859], ["C", 0.3333, 0.5, 0.4859], ["C", 0.5, 0.8333, 0.4859], ["C", 0.5, 0.3333, 0.4859], ["C", 0.6667, 0.6667, 0.4859], ["C", 0.8333, 0.0, 0.4859], ["C", 0.6667, 0.1667, 0.4859], ["C", 0.8333, 0.5, 0.4859], ["C", 0.0, 0.8333, 0.4859], ["C", 0.0, 0.3333, 0.4859], ["Si", 0.1667, 0.6667, 0.4437], ["Si", 0.3333, 0.0, 0.4437], ["Si", 0.1667, 0.1667, 0.4437], ["Si", 0.3333, 0.5, 0.4437], ["Si", 0.5, 0.8333, 0.4437], ["Si", 0.5, 0.3333, 0.4437], ["Si", 0.6667, 0.6667, 0.4437], ["Si", 0.8333, 0.0, 0.4437], ["Si", 0.6667, 0.1667, 0.4437], ["Si", 0.8333, 0.5, 0.4437], ["Si", 0.0, 0.8333, 0.4437], ["Si", 0.0, 0.3333, 0.4437], ["C", 1.0, 0.5, 0.4298], ["C", 0.1667, 0.8333, 0.4298], ["C", 0.0, 0.0, 0.4298], ["C", 0.1667, 0.3333, 0.4298], ["C", 0.3333, 0.6667, 0.4298], ["C", 0.3333, 0.1667, 0.4298], ["C", 0.5, 0.5, 0.4298], ["C", 0.6667, 0.8333, 0.4298], ["C", 0.5, 1.0, 0.4298], ["C", 0.6667, 0.3333, 0.4298], ["C", 0.8333, 0.6667, 0.4298], ["C", 0.8333, 0.1667, 0.4298], ["Si", 1.0, 0.5, 0.3875], ["Si", 0.1667, 0.8333, 0.3875], ["Si", 0.0, 0.0, 0.3875], ["Si", 0.1667, 0.3333, 0.3875], ["Si", 0.3333, 0.6667, 0.3875], ["Si", 0.3333, 0.1667, 0.3875], ["Si", 0.5, 0.5, 0.3875], ["Si", 0.6667, 0.8333, 0.3875], ["Si", 0.5, 1.0, 0.3875], ["Si", 0.6667, 0.3333, 0.3875], ["Si", 0.8333, 0.6667, 0.3875], ["Si", 0.8333, 0.1667, 0.3875], ["C", 0.1667, 0.6667, 0.3734], ["C", 0.3333, 0.0, 0.3734], ["C", 0.1667, 0.1667, 0.3734], ["C", 0.3333, 0.5, 0.3734], ["C", 0.5, 0.8333, 0.3734], ["C", 0.5, 0.3333, 0.3734], ["C", 0.6667, 0.6667, 0.3734], ["C", 0.8333, 0.0, 0.3734], ["C", 0.6667, 0.1667, 0.3734], ["C", 0.8333, 0.5, 0.3734], ["C", 0.0, 0.8333, 0.3734], ["C", 0.0, 0.3333, 0.3734], ["H", 0.1667, 0.6667, 0.3495], ["H", 0.3333, 0.0, 0.3495], ["H", 0.1667, 0.1667, 0.3495], ["H", 0.3333, 0.5, 0.3495], ["H", 0.5, 0.8333, 0.3495], ["H", 0.5, 0.3333, 0.3495], ["H", 0.6667, 0.6667, 0.3495], ["H", 0.8333, 0.0, 0.3495], ["H", 0.6667, 0.1667, 0.3495], ["H", 0.8333, 0.5, 0.3495], ["H", 0.0, 0.8333, 0.3495], ["H", 0.0, 0.3333, 0.3495], ["Si", 0.0032, 0.5043, 0.9997], ["Si", 0.1691, 0.8378, 0.001], ["Si", 0.9999, 0.0011, 0.9997], ["Si", 0.1623, 0.3326, 0.9984], ["Si", 0.3353, 0.6689, 0.9987], ["Si", 0.335, 0.1719, 0.9997], ["Si", 0.505, 0.5038, 0.0009], ["Si", 0.6713, 0.8315, 0.0017], ["Si", 0.499, 0.007, 0.0003], ["Si", 0.6706, 0.3397, 0.9988], ["Si", 0.8387, 0.6702, 0.0023], ["Si", 0.8287, 0.1632, 0.9984], ["C", 0.17, 0.67, 0.0135], ["C", 0.3332, 0.004, 0.0144], ["C", 0.1669, 0.1689, 0.0134], ["C", 0.3339, 0.5016, 0.0127], ["C", 0.5015, 0.8369, 0.0128], ["C", 0.5027, 0.3361, 0.0139], ["C", 0.67, 0.6661, 0.0158], ["C", 0.8348, 0.0023, 0.0143], ["C", 0.667, 0.1706, 0.0134], ["C", 0.8369, 0.5023, 0.0143], ["C", 0.0033, 0.837, 0.0148], ["C", 0.9966, 0.3333, 0.0129], ["Si", 0.1673, 0.667, 0.0562], ["Si", 0.3333, 0.0009, 0.0565], ["Si", 0.1666, 0.1673, 0.0558], ["Si", 0.3332, 0.5002, 0.0557], ["Si", 0.4999, 0.8339, 0.0558], ["Si", 0.5006, 0.3337, 0.0561], ["Si", 0.6671, 0.6662, 0.0572], ["Si", 0.834, 0.0011, 0.0563], ["Si", 0.667, 0.1677, 0.0559], ["Si", 0.8337, 0.4998, 0.0564], ["Si", 0.0007, 0.8342, 0.0567], ["Si", 0.999, 0.3329, 0.0556], ["C", 0.1667, 0.5, 0.0702], ["C", 0.3333, 0.8333, 0.0702], ["C", 0.1667, 1.0, 0.0702], ["C", 0.3333, 0.3333, 0.0702], ["C", 0.5, 0.6667, 0.0702], ["C", 0.5, 0.1667, 0.0702], ["C", 0.6667, 0.5, 0.0702], ["C", 0.8333, 0.8333, 0.0702], ["C", 0.6667, 1.0, 0.0702], ["C", 0.8333, 0.3333, 0.0702], ["C", 0.0, 0.6667, 0.0702], ["C", 0.0, 0.1667, 0.0702], ["Si", 0.1667, 0.5, 0.1126], ["Si", 0.3333, 0.8333, 0.1126], ["Si", 0.1667, 1.0, 0.1126], ["Si", 0.3333, 0.3333, 0.1126], ["Si", 0.5, 0.6667, 0.1126], ["Si", 0.5, 0.1667, 0.1126], ["Si", 0.6667, 0.5, 0.1126], ["Si", 0.8333, 0.8333, 0.1126], ["Si", 0.6667, 1.0, 0.1126], ["Si", 0.8333, 0.3333, 0.1126], ["Si", 0.0, 0.6667, 0.1126], ["Si", 0.0, 0.1667, 0.1126], ["C", 0.1667, 0.6667, 0.1267], ["C", 0.3333, 0.0, 0.1267], ["C", 0.1667, 0.1667, 0.1267], ["C", 0.3333, 0.5, 0.1267], ["C", 0.5, 0.8333, 0.1267], ["C", 0.5, 0.3333, 0.1267], ["C", 0.6667, 0.6667, 0.1267], ["C", 0.8333, 0.0, 0.1267], ["C", 0.6667, 0.1667, 0.1267], ["C", 0.8333, 0.5, 0.1267], ["C", 0.0, 0.8333, 0.1267], ["C", 0.0, 0.3333, 0.1267], ["Si", 0.1667, 0.6667, 0.1689], ["Si", 0.3333, 0.0, 0.1689], ["Si", 0.1667, 0.1667, 0.1689], ["Si", 0.3333, 0.5, 0.1689], ["Si", 0.5, 0.8333, 0.1689], ["Si", 0.5, 0.3333, 0.1689], ["Si", 0.6667, 0.6667, 0.1689], ["Si", 0.8333, 0.0, 0.1689], ["Si", 0.6667, 0.1667, 0.1689], ["Si", 0.8333, 0.5, 0.1689], ["Si", 0.0, 0.8333, 0.1689], ["Si", 0.0, 0.3333, 0.1689], ["C", 1.0, 0.5, 0.1828], ["C", 0.1667, 0.8333, 0.1828], ["C", 0.0, 0.0, 0.1828], ["C", 0.1667, 0.3333, 0.1828], ["C", 0.3333, 0.6667, 0.1828], ["C", 0.3333, 0.1667, 0.1828], ["C", 0.5, 0.5, 0.1828], ["C", 0.6667, 0.8333, 0.1828], ["C", 0.5, 1.0, 0.1828], ["C", 0.6667, 0.3333, 0.1828], ["C", 0.8333, 0.6667, 0.1828], ["C", 0.8333, 0.1667, 0.1828], ["Si", 1.0, 0.5, 0.2251], ["Si", 0.1667, 0.8333, 0.2251], ["Si", 0.0, 0.0, 0.2251], ["Si", 0.1667, 0.3333, 0.2251], ["Si", 0.3333, 0.6667, 0.2251], ["Si", 0.3333, 0.1667, 0.2251], ["Si", 0.5, 0.5, 0.2251], ["Si", 0.6667, 0.8333, 0.2251], ["Si", 0.5, 1.0, 0.2251], ["Si", 0.6667, 0.3333, 0.2251], ["Si", 0.8333, 0.6667, 0.2251], ["Si", 0.8333, 0.1667, 0.2251], ["C", 0.1667, 0.6667, 0.2392], ["C", 0.3333, 0.0, 0.2392], ["C", 0.1667, 0.1667, 0.2392], ["C", 0.3333, 0.5, 0.2392], ["C", 0.5, 0.8333, 0.2392], ["C", 0.5, 0.3333, 0.2392], ["C", 0.6667, 0.6667, 0.2392], ["C", 0.8333, 0.0, 0.2392], ["C", 0.6667, 0.1667, 0.2392], ["C", 0.8333, 0.5, 0.2392], ["C", 0.0, 0.8333, 0.2392], ["C", 0.0, 0.3333, 0.2392], ["H", 0.1667, 0.6667, 0.2632], ["H", 0.3333, 0.0, 0.2632], ["H", 0.1667, 0.1667, 0.2632], ["H", 0.3333, 0.5, 0.2632], ["H", 0.5, 0.8333, 0.2632], ["H", 0.5, 0.3333, 0.2632], ["H", 0.6667, 0.6667, 0.2632], ["H", 0.8333, 0.0, 0.2632], ["H", 0.6667, 0.1667, 0.2632], ["H", 0.8333, 0.5, 0.2632], ["H", 0.0, 0.8333, 0.2632], ["H", 0.0, 0.3333, 0.2632], ["O", 0.4799, 0.3304, 0.7068], ["O", 0.4091, 0.6425, 0.885], ["O", 0.3328, 0.6685, 0.6492], ["Sn", 0.2286, 0.4981, 0.8613], ["Sn", 0.3536, 0.0438, 0.9339], ["O", 0.7377, 0.2138, 0.7064], ["O", 0.1753, 0.1776, 0.6986], ["O", 0.4464, 0.2744, 0.7824], ["O", 0.0147, 0.5193, 0.9626], ["O", 0.8131, 0.003, 0.6979], ["O", 0.8299, 0.8525, 0.7988], ["O", 0.6079, 0.062, 0.8301], ["O", 0.3422, 0.1784, 0.9632], ["La", 0.2293, 0.1221, 0.8665], ["O", 0.9877, 0.8735, 0.8568], ["O", 0.1501, 0.3315, 0.9626], ["O", 0.9983, 0.7016, 0.8103], ["O", 0.6671, 0.9475, 0.8858], ["Sn", 0.2028, 0.4689, 0.7448], ["Sn", 0.6475, 0.0277, 0.6807], ["O", 0.7808, 0.3222, 0.8684], ["Sn", 0.3497, 0.3471, 0.6771], ["O", 0.3456, 0.6774, 0.7513], ["O", 0.8114, 0.1521, 0.6479], ["O", 0.0517, 0.458, 0.7177], ["La", 0.3212, 0.4463, 0.9268], ["O", 0.2163, 0.3228, 0.882], ["O", 0.5003, 0.8473, 0.7038], ["La", 0.6044, 0.9116, 0.9342], ["O", 0.297, 0.4447, 0.8217], ["O", 0.6838, 0.6807, 0.7038], ["La", 0.4365, 0.8718, 0.8634], ["La", 0.9634, 0.6248, 0.8619], ["La", 0.7248, 0.7862, 0.8636], ["O", 0.1167, 0.1252, 0.8196], ["O", 0.4729, 0.1494, 0.8973], ["O", 0.204, 0.6632, 0.8448], ["O", 0.2946, 0.9732, 0.8292], ["O", 0.9984, 0.9984, 0.6485], ["O", 0.3375, 0.5016, 0.707], ["O", 0.7089, 0.3169, 0.8014], ["Sn", 0.5151, 0.6864, 0.7227], ["O", 0.8527, 0.6758, 0.9653], ["O", 0.4961, 0.9942, 0.6504], ["La", 0.2347, 0.7204, 0.6862], ["O", 0.7838, 0.4727, 0.9082], ["O", 0.8253, 0.6766, 0.65], ["La", 0.7142, 0.46, 0.6867], ["O", 0.1186, 0.5093, 0.9056], ["La", 0.6423, 0.9087, 0.7881], ["Sn", 0.8048, 0.2442, 0.83], ["O", 0.7856, 0.7474, 0.9143], ["O", 0.5047, 0.491, 0.6499], ["O", 0.5232, 0.4386, 0.9072], ["Sn", 0.6104, 0.3577, 0.8779], ["O", 0.4907, 0.0177, 0.9635], ["O", 0.993, 0.9909, 0.9635], ["O", 0.1672, 0.0135, 0.9143], ["O", 0.8175, 0.531, 0.7385], ["Sn", 0.1769, 0.681, 0.9345], ["O", 0.0197, 0.345, 0.8408], ["O", 0.6865, 0.3618, 0.9622], ["O", 0.6977, 0.5508, 0.8518], ["O", 0.4731, 0.2748, 0.8425], ["O", 0.2775, 0.9574, 0.7057], ["O", 0.3201, 0.165, 0.6495], ["Sn", 0.6866, 0.5397, 0.9375], ["O", 0.5478, 0.7665, 0.8268], ["O", 0.1889, 0.29, 0.7617], ["O", 0.8711, 0.1676, 0.7945], ["La", 0.9894, 0.268, 0.683], ["O", 0.0044, 0.4937, 0.6529], ["Sn", 0.1612, 0.9973, 0.6764], ["La", 0.5297, 0.4912, 0.8083], ["O", 0.6665, 0.8441, 0.6486], ["O", 0.0782, 0.4602, 0.7805], ["La", 0.3066, 0.1347, 0.7425], ["La", 0.8321, 0.3431, 0.754], ["Sn", 0.0989, 0.2913, 0.8029], ["O", 0.1864, 0.3392, 0.6492], ["O", 0.6777, 0.8134, 0.9664], ["La", 0.2223, 0.7585, 0.7917], ["O", 0.3479, 0.861, 0.9153], ["O", 0.1714, 0.8431, 0.9633], ["O", 0.9808, 0.8558, 0.7007], ["O", 0.5189, 0.5134, 0.9642], ["La", 0.8783, 0.3332, 0.9265], ["Sn", 0.9855, 0.8503, 0.9341], ["Sn", 0.8182, 0.8398, 0.6747], ["O", 0.6059, 0.6838, 0.7618], ["La", 0.866, 0.755, 0.7487], ["O", 0.1169, 0.9195, 0.7702], ["Sn", 0.0306, 0.9096, 0.8118], ["Sn", 0.4826, 0.1401, 0.8085], ["O", 0.6565, 0.3166, 0.6481], ["O", 0.8071, 0.148, 0.9618], ["O", 0.4504, 0.9906, 0.7769], ["O", 0.0378, 0.7191, 0.9115], ["O", 0.3323, 0.6698, 0.961], ["O", 0.1613, 0.8395, 0.6493]]}, "structure_after_r2scan": {"lattice_angstrom": [[9.228, 5.328, 0.0], [-9.228, 5.328, 0.0], [0.0, 0.0, 44.733]], "sites_fractional": [["Si", 0.9992, 0.4981, 0.6163], ["Si", 0.1638, 0.8315, 0.612], ["Si", 0.9979, 0.999, 0.6108], ["Si", 0.1699, 0.3342, 0.6121], ["Si", 0.3329, 0.6658, 0.6129], ["Si", 0.3316, 0.1648, 0.612], ["Si", 0.4994, 0.4974, 0.613], ["Si", 0.6624, 0.8322, 0.6117], ["Si", 0.4987, 0.9983, 0.6134], ["Si", 0.6637, 0.3285, 0.6123], ["Si", 0.8303, 0.6655, 0.6129], ["Si", 0.8265, 0.1622, 0.6113], ["C", 0.1641, 0.6643, 0.5995], ["C", 0.332, 0.9985, 0.5991], ["C", 0.1655, 0.1656, 0.5982], ["C", 0.3344, 0.5, 0.5986], ["C", 0.4978, 0.8327, 0.5984], ["C", 0.4977, 0.3311, 0.5985], ["C", 0.6642, 0.6652, 0.5989], ["C", 0.8312, 0.998, 0.5979], ["C", 0.663, 0.1634, 0.5976], ["C", 0.8331, 0.4991, 0.6], ["C", 0.9975, 0.8317, 0.5983], ["C", 0.999, 0.3314, 0.6002], ["Si", 0.1656, 0.6658, 0.557], ["Si", 0.3336, 0.9998, 0.5565], ["Si", 0.1665, 0.1665, 0.5561], ["Si", 0.3338, 0.5002, 0.5565], ["Si", 0.4995, 0.8333, 0.5564], ["Si", 0.4994, 0.3328, 0.5564], ["Si", 0.6658, 0.666, 0.5565], ["Si", 0.8329, 0.9995, 0.556], ["Si", 0.6656, 0.1657, 0.5561], ["Si", 0.8339, 0.5001, 0.5572], ["Si", 0.9993, 0.8325, 0.5562], ["Si", 0.9999, 0.3335, 0.557], ["C", 0.1667, 0.5, 0.5424], ["C", 0.3333, 0.8333, 0.5424], ["C", 0.1667, 1.0, 0.5424], ["C", 0.3333, 0.3333, 0.5424], ["C", 0.5, 0.6667, 0.5424], ["C", 0.5, 0.1667, 0.5424], ["C", 0.6667, 0.5, 0.5424], ["C", 0.8333, 0.8333, 0.5424], ["C", 0.6667, 1.0, 0.5424], ["C", 0.8333, 0.3333, 0.5424], ["C", 0.0, 0.6667, 0.5424], ["C", 0.0, 0.1667, 0.5424], ["Si", 0.1667, 0.5, 0.5], ["Si", 0.3333, 0.8333, 0.5], ["Si", 0.1667, 1.0, 0.5], ["Si", 0.3333, 0.3333, 0.5], ["Si", 0.5, 0.6667, 0.5], ["Si", 0.5, 0.1667, 0.5], ["Si", 0.6667, 0.5, 0.5], ["Si", 0.8333, 0.8333, 0.5], ["Si", 0.6667, 1.0, 0.5], ["Si", 0.8333, 0.3333, 0.5], ["Si", 0.0, 0.6667, 0.5], ["Si", 0.0, 0.1667, 0.5], ["C", 0.1667, 0.6667, 0.4859], ["C", 0.3333, 0.0, 0.4859], ["C", 0.1667, 0.1667, 0.4859], ["C", 0.3333, 0.5, 0.4859], ["C", 0.5, 0.8333, 0.4859], ["C", 0.5, 0.3333, 0.4859], ["C", 0.6667, 0.6667, 0.4859], ["C", 0.8333, 0.0, 0.4859], ["C", 0.6667, 0.1667, 0.4859], ["C", 0.8333, 0.5, 0.4859], ["C", 0.0, 0.8333, 0.4859], ["C", 0.0, 0.3333, 0.4859], ["Si", 0.1667, 0.6667, 0.4437], ["Si", 0.3333, 0.0, 0.4437], ["Si", 0.1667, 0.1667, 0.4437], ["Si", 0.3333, 0.5, 0.4437], ["Si", 0.5, 0.8333, 0.4437], ["Si", 0.5, 0.3333, 0.4437], ["Si", 0.6667, 0.6667, 0.4437], ["Si", 0.8333, 0.0, 0.4437], ["Si", 0.6667, 0.1667, 0.4437], ["Si", 0.8333, 0.5, 0.4437], ["Si", 0.0, 0.8333, 0.4437], ["Si", 0.0, 0.3333, 0.4437], ["C", 1.0, 0.5, 0.4298], ["C", 0.1667, 0.8333, 0.4298], ["C", 0.0, 0.0, 0.4298], ["C", 0.1667, 0.3333, 0.4298], ["C", 0.3333, 0.6667, 0.4298], ["C", 0.3333, 0.1667, 0.4298], ["C", 0.5, 0.5, 0.4298], ["C", 0.6667, 0.8333, 0.4298], ["C", 0.5, 1.0, 0.4298], ["C", 0.6667, 0.3333, 0.4298], ["C", 0.8333, 0.6667, 0.4298], ["C", 0.8333, 0.1667, 0.4298], ["Si", 1.0, 0.5, 0.3875], ["Si", 0.1667, 0.8333, 0.3875], ["Si", 0.0, 0.0, 0.3875], ["Si", 0.1667, 0.3333, 0.3875], ["Si", 0.3333, 0.6667, 0.3875], ["Si", 0.3333, 0.1667, 0.3875], ["Si", 0.5, 0.5, 0.3875], ["Si", 0.6667, 0.8333, 0.3875], ["Si", 0.5, 1.0, 0.3875], ["Si", 0.6667, 0.3333, 0.3875], ["Si", 0.8333, 0.6667, 0.3875], ["Si", 0.8333, 0.1667, 0.3875], ["C", 0.1667, 0.6667, 0.3734], ["C", 0.3333, 0.0, 0.3734], ["C", 0.1667, 0.1667, 0.3734], ["C", 0.3333, 0.5, 0.3734], ["C", 0.5, 0.8333, 0.3734], ["C", 0.5, 0.3333, 0.3734], ["C", 0.6667, 0.6667, 0.3734], ["C", 0.8333, 0.0, 0.3734], ["C", 0.6667, 0.1667, 0.3734], ["C", 0.8333, 0.5, 0.3734], ["C", 0.0, 0.8333, 0.3734], ["C", 0.0, 0.3333, 0.3734], ["H", 0.1667, 0.6667, 0.3495], ["H", 0.3333, 0.0, 0.3495], ["H", 0.1667, 0.1667, 0.3495], ["H", 0.3333, 0.5, 0.3495], ["H", 0.5, 0.8333, 0.3495], ["H", 0.5, 0.3333, 0.3495], ["H", 0.6667, 0.6667, 0.3495], ["H", 0.8333, 0.0, 0.3495], ["H", 0.6667, 0.1667, 0.3495], ["H", 0.8333, 0.5, 0.3495], ["H", 0.0, 0.8333, 0.3495], ["H", 0.0, 0.3333, 0.3495], ["Si", 0.0031, 0.5035, 1.0], ["Si", 0.1688, 0.8367, 0.0011], ["Si", 0.9997, 0.0001, 0.9995], ["Si", 0.162, 0.3316, 0.9985], ["Si", 0.3356, 0.6678, 0.9989], ["Si", 0.3348, 0.171, 0.9995], ["Si", 0.5048, 0.5026, 0.0009], ["Si", 0.6715, 0.8304, 0.0017], ["Si", 0.4989, 0.0061, 0.0005], ["Si", 0.6703, 0.3383, 0.9992], ["Si", 0.8383, 0.6689, 0.0025], ["Si", 0.8287, 0.1625, 0.9988], ["C", 0.1702, 0.6695, 0.0135], ["C", 0.3329, 0.0031, 0.0143], ["C", 0.1666, 0.1681, 0.0132], ["C", 0.334, 0.5006, 0.0127], ["C", 0.5019, 0.8362, 0.0128], ["C", 0.5022, 0.335, 0.0139], ["C", 0.6698, 0.6652, 0.0157], ["C", 0.8349, 0.0013, 0.0143], ["C", 0.6669, 0.1696, 0.0136], ["C", 0.8368, 0.5014, 0.0145], ["C", 0.0031, 0.8361, 0.0147], ["C", 0.9968, 0.3329, 0.013], ["Si", 0.1674, 0.667, 0.0562], ["Si", 0.3331, 0.0007, 0.0564], ["Si", 0.1665, 0.1669, 0.0557], ["Si", 0.3332, 0.4998, 0.0557], ["Si", 0.5001, 0.8338, 0.0558], ["Si", 0.5004, 0.3334, 0.0561], ["Si", 0.6672, 0.666, 0.0571], ["Si", 0.834, 0.0008, 0.0562], ["Si", 0.6669, 0.1675, 0.056], ["Si", 0.8337, 0.4995, 0.0565], ["Si", 0.0007, 0.8341, 0.0567], ["Si", 0.9988, 0.3327, 0.0557], ["C", 0.1667, 0.5, 0.0702], ["C", 0.3333, 0.8333, 0.0702], ["C", 0.1667, 1.0, 0.0702], ["C", 0.3333, 0.3333, 0.0702], ["C", 0.5, 0.6667, 0.0702], ["C", 0.5, 0.1667, 0.0702], ["C", 0.6667, 0.5, 0.0702], ["C", 0.8333, 0.8333, 0.0702], ["C", 0.6667, 1.0, 0.0702], ["C", 0.8333, 0.3333, 0.0702], ["C", 0.0, 0.6667, 0.0702], ["C", 0.0, 0.1667, 0.0702], ["Si", 0.1667, 0.5, 0.1126], ["Si", 0.3333, 0.8333, 0.1126], ["Si", 0.1667, 1.0, 0.1126], ["Si", 0.3333, 0.3333, 0.1126], ["Si", 0.5, 0.6667, 0.1126], ["Si", 0.5, 0.1667, 0.1126], ["Si", 0.6667, 0.5, 0.1126], ["Si", 0.8333, 0.8333, 0.1126], ["Si", 0.6667, 1.0, 0.1126], ["Si", 0.8333, 0.3333, 0.1126], ["Si", 0.0, 0.6667, 0.1126], ["Si", 0.0, 0.1667, 0.1126], ["C", 0.1667, 0.6667, 0.1267], ["C", 0.3333, 0.0, 0.1267], ["C", 0.1667, 0.1667, 0.1267], ["C", 0.3333, 0.5, 0.1267], ["C", 0.5, 0.8333, 0.1267], ["C", 0.5, 0.3333, 0.1267], ["C", 0.6667, 0.6667, 0.1267], ["C", 0.8333, 0.0, 0.1267], ["C", 0.6667, 0.1667, 0.1267], ["C", 0.8333, 0.5, 0.1267], ["C", 0.0, 0.8333, 0.1267], ["C", 0.0, 0.3333, 0.1267], ["Si", 0.1667, 0.6667, 0.1689], ["Si", 0.3333, 0.0, 0.1689], ["Si", 0.1667, 0.1667, 0.1689], ["Si", 0.3333, 0.5, 0.1689], ["Si", 0.5, 0.8333, 0.1689], ["Si", 0.5, 0.3333, 0.1689], ["Si", 0.6667, 0.6667, 0.1689], ["Si", 0.8333, 0.0, 0.1689], ["Si", 0.6667, 0.1667, 0.1689], ["Si", 0.8333, 0.5, 0.1689], ["Si", 0.0, 0.8333, 0.1689], ["Si", 0.0, 0.3333, 0.1689], ["C", 1.0, 0.5, 0.1828], ["C", 0.1667, 0.8333, 0.1828], ["C", 0.0, 0.0, 0.1828], ["C", 0.1667, 0.3333, 0.1828], ["C", 0.3333, 0.6667, 0.1828], ["C", 0.3333, 0.1667, 0.1828], ["C", 0.5, 0.5, 0.1828], ["C", 0.6667, 0.8333, 0.1828], ["C", 0.5, 1.0, 0.1828], ["C", 0.6667, 0.3333, 0.1828], ["C", 0.8333, 0.6667, 0.1828], ["C", 0.8333, 0.1667, 0.1828], ["Si", 1.0, 0.5, 0.2251], ["Si", 0.1667, 0.8333, 0.2251], ["Si", 0.0, 0.0, 0.2251], ["Si", 0.1667, 0.3333, 0.2251], ["Si", 0.3333, 0.6667, 0.2251], ["Si", 0.3333, 0.1667, 0.2251], ["Si", 0.5, 0.5, 0.2251], ["Si", 0.6667, 0.8333, 0.2251], ["Si", 0.5, 1.0, 0.2251], ["Si", 0.6667, 0.3333, 0.2251], ["Si", 0.8333, 0.6667, 0.2251], ["Si", 0.8333, 0.1667, 0.2251], ["C", 0.1667, 0.6667, 0.2392], ["C", 0.3333, 0.0, 0.2392], ["C", 0.1667, 0.1667, 0.2392], ["C", 0.3333, 0.5, 0.2392], ["C", 0.5, 0.8333, 0.2392], ["C", 0.5, 0.3333, 0.2392], ["C", 0.6667, 0.6667, 0.2392], ["C", 0.8333, 0.0, 0.2392], ["C", 0.6667, 0.1667, 0.2392], ["C", 0.8333, 0.5, 0.2392], ["C", 0.0, 0.8333, 0.2392], ["C", 0.0, 0.3333, 0.2392], ["H", 0.1667, 0.6667, 0.2632], ["H", 0.3333, 0.0, 0.2632], ["H", 0.1667, 0.1667, 0.2632], ["H", 0.3333, 0.5, 0.2632], ["H", 0.5, 0.8333, 0.2632], ["H", 0.5, 0.3333, 0.2632], ["H", 0.6667, 0.6667, 0.2632], ["H", 0.8333, 0.0, 0.2632], ["H", 0.6667, 0.1667, 0.2632], ["H", 0.8333, 0.5, 0.2632], ["H", 0.0, 0.8333, 0.2632], ["H", 0.0, 0.3333, 0.2632], ["O", 0.4766, 0.3252, 0.7065], ["O", 0.4109, 0.6333, 0.8845], ["O", 0.3339, 0.6664, 0.6489], ["Sn", 0.2284, 0.4888, 0.8616], ["Sn", 0.352, 0.0398, 0.9344], ["O", 0.7308, 0.2065, 0.7063], ["O", 0.1726, 0.1735, 0.6982], ["O", 0.4431, 0.2599, 0.7827], ["O", 0.0156, 0.5184, 0.9627], ["O", 0.8108, 0.9988, 0.6976], ["O", 0.8295, 0.8432, 0.7966], ["O", 0.6089, 0.0555, 0.8311], ["O", 0.3418, 0.1769, 0.9629], ["La", 0.2263, 0.113, 0.8665], ["O", 0.983, 0.8649, 0.8563], ["O", 0.1493, 0.3305, 0.9625], ["O", 0.998, 0.6939, 0.8108], ["O", 0.6654, 0.9393, 0.8864], ["Sn", 0.2001, 0.4607, 0.7447], ["Sn", 0.645, 0.0227, 0.68], ["O", 0.7825, 0.3203, 0.8675], ["Sn", 0.348, 0.3437, 0.6767], ["O", 0.3381, 0.6704, 0.7503], ["O", 0.8085, 0.1489, 0.6478], ["O", 0.0445, 0.443, 0.7182], ["La", 0.3225, 0.4416, 0.9274], ["O", 0.2154, 0.3141, 0.8824], ["O", 0.4983, 0.8444, 0.7036], ["La", 0.6052, 0.9111, 0.9351], ["O", 0.2962, 0.4348, 0.822], ["O", 0.68, 0.6786, 0.7034], ["La", 0.4348, 0.8626, 0.8638], ["La", 0.9621, 0.6175, 0.8622], ["La", 0.7167, 0.7726, 0.8651], ["O", 0.1141, 0.1154, 0.8194], ["O", 0.4735, 0.1441, 0.898], ["O", 0.2024, 0.6527, 0.8451], ["O", 0.2945, 0.9632, 0.8298], ["O", 0.9958, 0.9957, 0.6485], ["O", 0.335, 0.4958, 0.7069], ["O", 0.7059, 0.3047, 0.801], ["Sn", 0.5104, 0.6822, 0.7223], ["O", 0.8533, 0.6717, 0.9654], ["O", 0.4942, 0.9932, 0.6502], ["La", 0.2322, 0.7162, 0.6849], ["O", 0.7836, 0.4651, 0.9084], ["O", 0.8237, 0.6736, 0.6499], ["La", 0.7113, 0.457, 0.6859], ["O", 0.1228, 0.5056, 0.9059], ["La", 0.6423, 0.9007, 0.7888], ["Sn", 0.805, 0.2371, 0.8299], ["O", 0.7864, 0.7396, 0.9146], ["O", 0.5034, 0.489, 0.65], ["O", 0.5255, 0.4343, 0.9073], ["Sn", 0.6096, 0.3498, 0.8783], ["O", 0.4902, 0.0159, 0.9636], ["O", 0.9931, 0.9885, 0.9632], ["O", 0.1659, 0.0079, 0.9143], ["O", 0.8178, 0.5253, 0.7381], ["Sn", 0.1782, 0.6773, 0.9349], ["O", 0.0195, 0.3345, 0.8409], ["O", 0.6861, 0.3586, 0.9625], ["O", 0.6933, 0.5399, 0.8512], ["O", 0.4716, 0.2632, 0.843], ["O", 0.2741, 0.9532, 0.7051], ["O", 0.3183, 0.1625, 0.6494], ["Sn", 0.6875, 0.532, 0.9381], ["O", 0.5469, 0.76, 0.8275], ["O", 0.1898, 0.2838, 0.7619], ["O", 0.8706, 0.1581, 0.7947], ["La", 0.988, 0.2614, 0.6822], ["O", 0.0051, 0.4945, 0.653], ["Sn", 0.1589, 0.994, 0.6758], ["La", 0.5271, 0.4774, 0.8079], ["O", 0.664, 0.8423, 0.6486], ["O", 0.0779, 0.4511, 0.7808], ["La", 0.3033, 0.1278, 0.7418], ["La", 0.8266, 0.333, 0.7531], ["Sn", 0.0981, 0.2827, 0.8029], ["O", 0.1853, 0.3369, 0.6491], ["O", 0.6781, 0.8114, 0.9662], ["La", 0.2212, 0.7499, 0.792], ["O", 0.3476, 0.857, 0.9154], ["O", 0.1711, 0.8411, 0.9631], ["O", 0.9782, 0.8511, 0.7001], ["O", 0.5194, 0.5107, 0.964], ["La", 0.8849, 0.3311, 0.9273], ["Sn", 0.9857, 0.844, 0.9349], ["Sn", 0.8153, 0.8361, 0.6741], ["O", 0.6013, 0.6788, 0.7612], ["La", 0.8642, 0.7503, 0.7475], ["O", 0.1152, 0.9106, 0.77], ["Sn", 0.0263, 0.8996, 0.8114], ["Sn", 0.4814, 0.1284, 0.8091], ["O", 0.6564, 0.3151, 0.6479], ["O", 0.8073, 0.147, 0.962], ["O", 0.4506, 0.9771, 0.7779], ["O", 0.0383, 0.7135, 0.9118], ["O", 0.3337, 0.6685, 0.9611], ["O", 0.1595, 0.8371, 0.649]]}, "definitions": "The barrier for holes is the channel's valence edge less the insulator's, and that for electrons is the insulator's conduction edge less the channel's. By our own rule, the glass's valence edge passes over one filled level for every 20 anions, which in oxides usually puts it 0.2 to 0.7 eV under the highest, and with nitrogen can put it further. Its conduction edge passes over up to as many empty levels that are spread over fewer than ten atoms.", "run_times": ["r²SCAN and HSE06 on the channel's crystal (8 atoms): 8 s on 16 vCPUs (Intel Xeon).", "melt, quench and vibrations of the glass with PET-MAD, 6 runs (99 atoms): 1,789 to 1,853 s each on 4 vCPUs (AMD EPYC).", "r²SCAN relaxation of the glass in the DFT code, 6 runs (99 atoms): 141 to 544 s each on 16 vCPUs (AMD EPYC).", "levels of the glass in the DFT code, once with HSE06 and twice with dielectric-dependent PBE0, 6 runs (99 atoms): 330 to 465 s each on 16 vCPUs (AMD EPYC).", "melt and quench of the insulator on the channel with PET-MAD, 10 runs (268 atoms): 688 to 6,165 s each on 16 vCPUs (AMD EPYC, Intel Xeon).", "r²SCAN relaxation of the stack in the DFT code, 10 runs (364 atoms): 269 to 639 s each on 16 vCPUs (AMD EPYC, Intel Xeon)."]}